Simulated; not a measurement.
{"fragment": "(CH3)3CNH2", "formula": "C4H11N", "face": "TiN(100)", "about": "Part of a network of reactions for the thermal atomic layer deposition of TiN on itself. The slab was cut from the crystal at rev-vdW-DF2's lattice (a = 4.230 Å), and is 6.4 Å thick, with its lowest 50% of atoms held and N and Ti outermost. In rev-vdW-DF2 it had the lowest surface energy of 6 endings with the film's own formula, of 6 low-index faces that aren't polar, each in its smallest cell. In rev-vdW-DF2's tests of this slab with Cl, CO and an adatom, a finer k-mesh than the energies' moved an energy of adsorption by up to 0.03 eV (1.4%), a wider cell (where the site was the same) by 0.010 eV (0.5%), and more held layers by 0.12 eV (6.2%), where the percentages are of those energies' mean size. Its low work function can bring the program's warning of density in the vacuum, but 7.5 Å more vacuum moved the energies of NH₃, NH₂ and Br by under 0.001 eV (0.1% of their binding). Vibrations are taken on a rigid slab, so by the reduced mass the stretch of a bond to one of its N, other than H's, can be a quarter or more too low.", "method": "Plane-wave PAW DFT. rev-vdW-DF2 made the structures and vibrations, from starts that learned potentials proposed, and r²SCAN+rVV10, optB88-vdW and RPBE are single points on those structures. optB88-vdW is close kin to rev-vdW-DF2, so their agreement shows little, and RPBE has no dispersion, so it binds large fragments too weakly. A star marks what is adsorbed. Each fragment is alone in its cell on a clean face, where a film that grows is crowded and rough. Energies are electronic, with no zero-point energy unless they say so. The slab is Ti48N48, with its lowest 48 atoms held, in a cell of 1.07 nm² by 25 Å, with a dipole correction. Its k-mesh is 2×2 shifted for structures and 3×3 for energies, which are extrapolated from a Gaussian smearing of 0.2 eV. Each energy had a search for lower electronic states. rev-vdW-DF2's also tested for a magnet, and the other methods have spin only where it found one. Free molecules and solids were relaxed in rev-vdW-DF2 too, in cells and meshes of their own, and each method has one cutoff for them and the slab. Atoms count as bonded within 1.22 times the sum of their covalent radii plus 0.1 Å, and hollows of different stacking aren't told apart. Wavenumbers are with the slab held still, so by the reduced mass the stretch of a bond to one of its atoms is too low, by up to about half where that atom is much the lighter.", "search": "The learned potential PET-MAD relaxed 112 starts, which were made by docking it at random sites. It then tried 96 changes to the lowest. Another learned potential relaxed 144 more starts. DFT relaxed 2 of the proposed structures.", "known_errors": ["Against 9 binding energies of H, O and small molecules on Ru, Rh and Ir, derived from measurements, the mean absolute error was 0.33 eV (29% of the mean size) in rev-vdW-DF2, 0.49 (43%) in r²SCAN+rVV10, 0.33 (29%) in optB88-vdW and 0.29 (25%) in RPBE. In rev-vdW-DF2, all of them were too strong. RPBE's error is mostly that of NH₃ and two alkanes, which it binds too weakly or not at all. In rev-vdW-DF2, 7 differences between them of over 0.2 eV (0.61 on average) were 25% off, and 100% had the right sign. So rev-vdW-DF2 missed our pass mark (0.2 eV and 25%, with differences under 50% off and 85% right in sign). Trends between faces are barely tested. No measured case had a halogen, a precursor or a large ligand, or was on Mo or a compound.", "A random 75 early fragments were searched again, about three times as hard and from another seed. In rev-vdW-DF2 that found a state over 0.1 eV lower (3% of a mean formation energy) in 6 of them, by at most 0.8 eV. The larger ones among them had had about 50 to 65 starts on PET-MAD, where later ones have 112."], "first_starts_that_became_something_else_on_PET-MAD": {"CH3C(CH3)CH3* + NH2*": 1}, "adsorption_energy_eV": {"reaction": "(CH3)3CNH2(g) → (CH3)3CNH2*", "rev-vdW-DF2": -1.07, "r²SCAN+rVV10": -1.21, "optB88-vdW": -1.19, "RPBE": -0.1, "range": "1.11 eV, 124% of their mean size (0.14 eV without RPBE)", "signs": "agree"}, "formation_energy_eV": {"reaction": "4 CH4(g) + NH3(g) → (CH3)3CNH2* + 4 H2(g)", "rev-vdW-DF2": 1.53, "r²SCAN+rVV10": 1.72, "optB88-vdW": 1.41, "RPBE": 3.23, "range": "1.82 eV, 92% of their mean size (0.31 eV without RPBE)", "signs": "agree"}, "desorption": {"about": "Whole, by detailed balance with an ideal gas, assuming that every collision sticks with no barrier, on 15 sites a nm². It may react sooner. The adsorbate's atoms vibrate harmonically on a rigid slab, with imaginary modes and those under 50 cm⁻¹ raised to that, which understates the entropy of what is loosely bound.", "°C": [200, 300, 400], "rev-vdW-DF2_zero_point_change_on_adsorbing_eV": 0.05, "free_energy_of_adsorption_at_10_Pa_eV": {"rev-vdW-DF2": [0.25, 0.51, 0.76], "r²SCAN+rVV10": [0.11, 0.37, 0.62], "optB88-vdW": [0.12, 0.38, 0.64]}, "log10_rate_constant_per_s": {"rev-vdW-DF2": [6.6, 8.4, 9.6], "r²SCAN+rVV10": [5.1, 7.2, 8.6], "optB88-vdW": [5.3, 7.3, 8.7], "range": [1.5, 1.2, 1.0]}, "unbound_at_this_structure_or_too_weakly_bound_for_a_rate_in": ["RPBE"]}, "in_rev-vdW-DF2": {"bonded": "N to 1 Ti", "bonds_to_the_slab_Å": {"N14–Ti(s)": [2.33]}, "own_bonds_Å": {"C1–C5": 1.54, "C5–C6": 1.53, "C5–C10": 1.53, "C5–N14": 1.5}, "bader_charge_e": -0.01, "bader_charges_e": {"C1": 0.02, "C5": 0.34, "C6": 0.02, "C10": 0.02, "N14": -1.0}, "work_function_eV": {"clean": 3.17, "with_it": 2.49}, "d_band_centre_of_the_bonded_atoms_when_clean_eV": 0.79, "largest_move_of_a_slab_atom_Å": 0.1, "wavenumbers_cm-1": "27 55 58 105 121 174 234 274 286 315 360 384 426 492 535 735 879 907 913 932 978 988 1060 1104 1189 1240 1303 1339 1342 1370 1416 1429 1436 1438 1457 1465 1559 2922 2925 2934 2987 2989 2997 3003 3007 3012 3306 3376", "structure_Å": "C1 0.00 0.00 4.72; H2 -0.70 -0.17 5.55; H3 0.81 -0.74 4.81; H4 0.43 1.01 4.84; C5 -0.71 -0.13 3.37; C6 -1.82 0.92 3.26; H7 -2.39 0.78 2.33; H8 -2.53 0.81 4.10; H9 -1.42 1.94 3.28; C10 -1.28 -1.54 3.21; H11 -1.89 -1.60 2.29; H12 -1.93 -1.79 4.06; H13 -0.48 -2.29 3.15; N14 0.27 0.12 2.27; H15 1.07 -0.53 2.39; H16 0.67 1.06 2.39; Ti(s) 0.08 0.07 -0.06"}, "run_times": ["a search for a fragment's poses with the learned potential PET-MAD (112 atoms): 554 s on 16 vCPUs (AMD EPYC).", "relaxations with a learned potential, and not DFT (112 atoms): 24 s on one shared H100.", "rev-vdW-DF2 relaxation of a slab, 3 runs (96 to 112 atoms): 72 to 757 s each on 16 vCPUs (AMD EPYC, Intel Xeon).", "rev-vdW-DF2 single point on a slab, with a search for lower electronic states, 3 runs (96 to 112 atoms): 53 to 369 s each on 16 vCPUs (AMD EPYC, Intel Xeon).", "r²SCAN+rVV10 single point on a slab, with a search for lower electronic states, 2 runs (96 to 112 atoms): 141 to 151 s each on 16 vCPUs (AMD EPYC).", "optB88-vdW single point on a slab, with a search for lower electronic states, 2 runs (96 to 112 atoms): 49 to 53 s each on 16 vCPUs (AMD EPYC).", "RPBE single point on a slab, with a search for lower electronic states, 2 runs (96 to 112 atoms): 47 to 125 s each on 16 vCPUs (AMD EPYC, Intel Xeon).", "rev-vdW-DF2 force constants of an adsorbate by finite differences in the DFT code, 3 runs (112 atoms): 493 to 985 s each on 16 vCPUs (AMD EPYC, Intel Xeon)."]}